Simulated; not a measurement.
{"formula": "Ni5Pt7", "space_group": "C2/m", "property": "magnetic ground state among collinear orders", "method": {"name": "r²SCAN", "program": "dft", "known_error": "On metals of V to Ni other than oxides and halides in our tests, it told rightly whether a magnet has a net moment or is an antiferromagnet in 82 of 96, made strong magnets' net moments 14% too large on average, and gave moments to 13 of 22 that have no magnetic order. Its competing phases and elements may have used any of our builds. Put on one zero, their energies agreed within 0.13 meV per atom in nine of ten, but about one magnetic run in fifty ended in another state."}, "notes": ["The moments are spins alone, and a site's is that within a sphere whose radius is about 0.4 of its atom's shortest bond.", "A label such as Ni1 counts that element's sites, in the structure's order.", "The values with spin–orbit coupling rest on a further run, with no atom moved and the spins started along c. All the others leave it out.", "Moments that are too large can reverse the polarisation's sign, as they do in iron.", "In our tests r²SCAN made most magnetic metals' net moments too large, a few by over half. A weak moment can be several times too large, and even a large one may not be real."], "caution": "Some of these results are doubtful; see the notes after them.", "structure": {"cell": {"a": 11.318, "b": 3.772, "c": 8.574, "beta": 116.67}, "sites": [["Ni", "2a", 0, 0, 0], ["Ni", "4i", 0.1655, 0, 0.4959], ["Ni", "4i", 0.2501, 0, 0.2528], ["Pt", "2d", 0, 0.5, 0.5], ["Pt", "4i", 0.0849, 0, 0.7471], ["Pt", "4i", 0.3385, 0, 0.999], ["Pt", "4i", 0.4025, 0, 0.7374]], "relaxed_in": "r²SCAN", "starting_structure": "a calculated one from the Alexandria database"}, "values": {"magnetic_order": "ferromagnetic", "kind_of_order_is_decided_in_this_method": true, "net_moment_μB_per_formula_unit": 6.84, "magnetisation_T": 0.49, "site_moments_μB": {"Ni1": 0.94, "Ni2": 1.07, "Ni3": 0.99, "Pt1": 0.29, "Pt2": 0.28, "Pt3": 0.3, "Pt4": 0.37}, "spin_polarisation_at_fermi_level_percent": -53, "with_spin_orbit": {"sizes_of_spin_moments_μB": {"Ni": {"from": 0.9, "to": 1.04}, "Pt": 0.3}, "net_spin_moment_μB_per_formula_unit": 6.6}, "without_it_on_the_same_k_points": {"sizes_of_spin_moments_μB": {"Ni": {"from": 0.94, "to": 1.07}, "Pt": 0.32}, "net_spin_moment_μB_per_formula_unit": 6.86}, "list_of_orders": [{"order": "parallel spins", "energy_meV_per_magnetic_atom": 0}, {"order": "spins opposed in none of the Ni2–Ni3 pairs at 2.66 Å, none of the Ni2–Ni2 pairs at 2.66 Å, none of the Ni1–Ni3 pairs at 2.68 Å and 1/3 of the Ni2–Ni2 pairs at 3.77 Å", "energy_meV_per_magnetic_atom": 36}, {"order": "spins opposed in none of the Ni2–Ni3 pairs at 2.66 Å, all of the Ni2–Ni2 pairs at 2.66 Å, none of the Ni1–Ni3 pairs at 2.68 Å and none of the Ni2–Ni2 pairs at 3.77 Å", "energy_meV_per_magnetic_atom": 38}, {"order": "spins opposed in all of the Ni2–Ni3 pairs at 2.66 Å, all of the Ni2–Ni2 pairs at 2.66 Å, none of the Ni1–Ni3 pairs at 2.68 Å and none of the Ni2–Ni2 pairs at 3.77 Å", "energy_meV_per_magnetic_atom": 49}]}, "ground_state": {"method": "r²SCAN", "program": "dft", "energy_above_hull_meV_per_atom": 45}, "notes_on_the_results": {"notes": ["By their coarse meshes of k-points, the list's energies can be several meV off.", "The polarisation is averaged over about 0.1 eV, and is negative since it favours the minority spin.", "This is the lowest state found from 30 collinear starts. The list's distances and energies, per Ni, are from rougher runs with fewer k-points, on the structure relaxed from parallel spins. With the two compared states relaxed and with the full k-points, the best other state lies 32 meV per Ni higher. The list leaves out further states, from +51 up."]}}